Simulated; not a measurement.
{"formula": "CsPuHBr6", "space_group": "P1", "property": "magnetic ground state among collinear orders", "method": {"name": "r²SCAN+U (U = 1 eV on Pu)", "program": "dft", "known_error": "Our tests don't give its error for the magnetic order of a compound of Np or Pu, and it can choose the wrong order, or give one to a crystal that really has none."}, "notes": ["The moments are spins alone, and a site's is that within a sphere whose radius is about 0.4 of its atom's shortest bond.", "A label such as Br1 counts that element's sites, in the structure's order.", "The values with spin–orbit coupling rest on a further run, with no atom moved and the spins started along c. All the others leave it out. A small change in an actinide's spin doesn't show that the coupling matters little.", "The moments on plutonium are the spins alone, without the orbital moment, which opposes the spin and is usually as large or larger. The real moments on plutonium, and their order, may be quite different, or they may vanish."], "caution": "Some of these results are doubtful; see the notes after them.", "structure": {"cell": {"a": 6.598, "b": 7.592, "c": 7.862, "alpha": 74.06, "beta": 89.95, "gamma": 68.15}, "sites": [["Cs", "1a", 0, 0, 0], ["Pu", "1a", 0.2245, 0.2638, 0.4136], ["H", "1a", 0.671, 0.5123, 0.4831], ["Br", "1a", 0.018, 0.0073, 0.506], ["Br", "1a", 0.4102, 0.5478, 0.3248], ["Br", "1a", 0.4462, 0.1098, 0.7473], ["Br", "1a", 0.5096, 0.0267, 0.2468], ["Br", "1a", 0.8617, 0.5034, 0.5979], ["Br", "1a", 0.9584, 0.4833, 0.1007]], "relaxed_in": "r²SCAN+U (U = 1 eV on Pu)", "starting_structure": "a calculated one from the Alexandria database"}, "values": {"magnetic_order": "antiferromagnetic", "kind_of_order_is_decided_in_this_method": false, "net_moment_μB_per_formula_unit": 0.0, "site_moments_μB": {"Pu": [4.0, -4.0], "Br1": [0.04, -0.04], "Br3": [0.04, -0.04], "Br4": [0.04, -0.04], "Br6": [0.05, -0.05]}, "with_spin_orbit": {"sizes_of_spin_moments_μB": {"Pu": 3.8}}, "without_it_on_the_same_k_points": {"sizes_of_spin_moments_μB": {"Pu": 4.0}}, "list_of_orders": [{"order": "the ground state's order (spins opposed in none of the Pu–Pu pairs at 6.60 Å, all at 7.59 Å and none at 7.86 Å)", "energy_meV_per_magnetic_atom": -0.3}, {"order": "spins opposed in all of the Pu–Pu pairs at 6.60 Å, all at 7.59 Å and none at 7.86 Å", "energy_meV_per_magnetic_atom": -0.1}, {"order": "spins opposed in none of the Pu–Pu pairs at 6.60 Å, all at 7.59 Å and all at 7.86 Å", "energy_meV_per_magnetic_atom": 0.0}, {"order": "parallel spins", "energy_meV_per_magnetic_atom": 0}]}, "ground_state": {"method": "r²SCAN+U", "program": "dft", "energy_above_hull_meV_per_atom": 45}, "notes_on_the_results": {"notes": ["By their coarse meshes of k-points, the list's energies can be several meV off.", "The lowest orders that were compared lie within 1 meV per magnetic atom of each other, so in this method the crystal would order only below about 10 K, if at all, unless other pairs of spins couple more strongly.", "The magnetic order is undecided, since the lowest states are too close to rank with confidence. One of them has a net moment of 4.0 μB per formula unit, and the values are for another. Spins are parallel out to 6.60 Å, and opposed in all of the Pu–Pu pairs at 7.59 Å and in none at 7.86 Å. The spins form alternating (010) layers, 6.7 Å apart. With its spins parallel, the net moment is 4.00 μB per formula unit, which counts the spin outside the spheres too.", "This is the lowest state found from eight collinear starts. The list's distances and energies, per Pu, are from rougher runs with fewer k-points, on the structure relaxed from parallel spins. With the full k-points, and relaxed only where that promised a gain, this state lies 0.3 meV per Pu below parallel spins. Relaxing this order promised next to no gain, so its structure is the one to which the parallel start relaxed. In the rougher runs, an opposed order at +0.3 meV per Pu has a gap in r²SCAN+U that is 0.06 eV wider than parallel spins'. The list leaves out further states, from +0.3 up.", "The electrons with a U may settle in several states, and this is the lowest that a search found in this cell."]}}